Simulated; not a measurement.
{"formula": "PdGeTeO6", "space_group": "P-31c", "property": "infrared spectrum", "method": {"name": "r²SCAN, from the harmonic vibrations at Γ and the Born charges, with those charges from Berry phases, and with the electronic permittivity in HSE06", "program": "dft", "known_error": "In our tests of r²SCAN on 200 measured infrared and Raman lines of 41 crystals, half of the frequencies were within 1.6% and nine in ten within 7%, soft ones worst, but no intensity was compared with a measurement; none of those tests was on a magnet."}, "notes": ["In our tests HSE06's electronic permittivity was 5% below the measured one in MnO, and 7 to 25% below PBEsol+U's in four oxides.", "By symmetry, the optical modes are 3A1g + 8Eg, seen in Raman spectra alone; 5A2u + 9Eu, seen in infrared spectra alone; and 4A1u + 5A2g, seen in neither.", "Only a few kinds of bond are examined in naming a mode's motion, so it may also stretch others.", "The lines are at their harmonic, transverse frequencies. Stability away from Γ wasn't calculated. Intensities are areas, averaged over directions and for a mole of the formula as it's written. A relative one has the largest as 100, and is null where symmetry forbids the line. Brackets give the direction of the field that is absorbed. Only the main shares of the kinetic energy are given.", "The values leave out spin–orbit coupling.", "The remaining notes are on the crystal's structure and ground state.", "r²SCAN can choose the wrong magnetic order, or give one to a crystal that really has none."], "caution": "The crystal's structure or ground state is in some doubt; see the notes after the results.", "structure": {"cell": {"a": 5.045, "c": 9.335}, "sites": [["Pd", "2b", 0, 0, 0], ["Ge", "2c", "1/3", "2/3", 0.25], ["Te", "2d", "2/3", "1/3", 0.25], ["O", "12i", 0.0051, 0.3689, 0.1381]], "relaxed_in": "r²SCAN", "starting_structure": "a calculated one from the Alexandria database"}, "values": {"infrared_active_lines": 14, "strongest_line_cm-1": 545, "its_intensity_km_per_mol": 2343, "total_intensity_km_per_mol": 6086, "highest_polar_longitudinal_frequency_cm-1": 732, "lines": [{"frequency_cm-1": 88, "symmetry": "Eg", "relative_intensity": null, "raman_active": true, "kinetic_energy": "Te 45%, O 28%, Ge 26%"}, {"frequency_cm-1": 132, "symmetry": "A2g", "relative_intensity": null, "raman_active": false, "kinetic_energy": "Te 62%, O 28%"}, {"frequency_cm-1": 139, "symmetry": "Eu (⊥ c)", "relative_intensity": 0, "raman_active": false, "kinetic_energy": "Pd 94%"}, {"frequency_cm-1": 156, "symmetry": "A2g", "relative_intensity": null, "raman_active": false, "kinetic_energy": "Ge 71%, Te 21%"}, {"frequency_cm-1": 158, "symmetry": "A2u (∥ c)", "relative_intensity": 5, "raman_active": false, "kinetic_energy": "Pd 67%, O 22%"}, {"frequency_cm-1": 167, "symmetry": "A2u (∥ c)", "relative_intensity": 0, "raman_active": false, "kinetic_energy": "Ge 56%, Te 39%"}, {"frequency_cm-1": 170, "symmetry": "A1u", "relative_intensity": null, "raman_active": false, "kinetic_energy": "Pd 99%"}, {"frequency_cm-1": 177, "symmetry": "Eu (⊥ c)", "relative_intensity": 1, "raman_active": false, "kinetic_energy": "Pd 73%"}, {"frequency_cm-1": 245, "symmetry": "Eu (⊥ c)", "relative_intensity": 0, "raman_active": false, "kinetic_energy": "O 91%"}, {"frequency_cm-1": 272, "symmetry": "Eg", "relative_intensity": null, "raman_active": true, "kinetic_energy": "O 91%"}, {"frequency_cm-1": 310, "symmetry": "A2u (∥ c)", "relative_intensity": 0, "raman_active": false, "kinetic_energy": "O 82%"}, {"frequency_cm-1": 329, "symmetry": "A2g", "relative_intensity": null, "raman_active": false, "kinetic_energy": "O 93%"}, {"frequency_cm-1": 335, "symmetry": "Eu (⊥ c)", "relative_intensity": 44, "raman_active": false, "kinetic_energy": "O 82%, Ge 16%"}, {"frequency_cm-1": 349, "symmetry": "Eg", "relative_intensity": null, "raman_active": true, "kinetic_energy": "O 60%, Ge 39%"}, {"frequency_cm-1": 351, "symmetry": "Eu (⊥ c)", "relative_intensity": 0, "raman_active": false, "kinetic_energy": "Ge 46%, Te 37%"}, {"frequency_cm-1": 356, "symmetry": "Eg", "relative_intensity": null, "raman_active": true, "kinetic_energy": "O 40%, Te 37%, Ge 23%"}, {"frequency_cm-1": 358, "symmetry": "A1u", "relative_intensity": null, "raman_active": false, "kinetic_energy": "O 100%"}, {"frequency_cm-1": 381, "symmetry": "A1g", "relative_intensity": null, "raman_active": true, "kinetic_energy": "O 100%"}, {"frequency_cm-1": 482, "symmetry": "Eg", "relative_intensity": null, "raman_active": true, "kinetic_energy": "O 97%", "motion": "stretches Ge–O"}, {"frequency_cm-1": 483, "symmetry": "Eu (⊥ c)", "relative_intensity": 39, "raman_active": false, "kinetic_energy": "O 95%", "motion": "stretches Ge–O"}, {"frequency_cm-1": 542, "symmetry": "A2u (∥ c)", "relative_intensity": 48, "raman_active": false, "kinetic_energy": "O 76%, Ge 16%", "motion": "stretches Ge–O"}, {"frequency_cm-1": 545, "symmetry": "Eu (⊥ c)", "relative_intensity": 100, "raman_active": false, "kinetic_energy": "O 89%", "motion": "stretches Ge–O and Te–O"}, {"frequency_cm-1": 548, "symmetry": "Eg", "relative_intensity": null, "raman_active": true, "kinetic_energy": "O 89%", "motion": "stretches Ge–O"}, {"frequency_cm-1": 581, "symmetry": "A2g", "relative_intensity": null, "raman_active": false, "kinetic_energy": "O 91%", "motion": "stretches Ge–O"}, {"frequency_cm-1": 605, "symmetry": "Eg", "relative_intensity": null, "raman_active": true, "kinetic_energy": "O 99%", "motion": "stretches Te–O"}, {"frequency_cm-1": 607, "symmetry": "Eu (⊥ c)", "relative_intensity": 1, "raman_active": false, "kinetic_energy": "O 100%", "motion": "stretches Te–O"}, {"frequency_cm-1": 641, "symmetry": "A2u (∥ c)", "relative_intensity": 16, "raman_active": false, "kinetic_energy": "O 91%", "motion": "stretches Te–O"}, {"frequency_cm-1": 652, "symmetry": "A1g", "relative_intensity": null, "raman_active": true, "kinetic_energy": "O 100%", "motion": "stretches Ge–O"}, {"frequency_cm-1": 658, "symmetry": "A1u", "relative_intensity": null, "raman_active": false, "kinetic_energy": "O 100%", "motion": "stretches Ge–O"}, {"frequency_cm-1": 691, "symmetry": "A1u", "relative_intensity": null, "raman_active": false, "kinetic_energy": "O 100%", "motion": "stretches Te–O"}, {"frequency_cm-1": 691, "symmetry": "A1g", "relative_intensity": null, "raman_active": true, "kinetic_energy": "O 100%", "motion": "stretches Te–O"}, {"frequency_cm-1": 698, "symmetry": "A2g", "relative_intensity": null, "raman_active": false, "kinetic_energy": "O 79%", "motion": "stretches Te–O"}, {"frequency_cm-1": 701, "symmetry": "Eg", "relative_intensity": null, "raman_active": true, "kinetic_energy": "O 96%", "motion": "stretches Te–O"}, {"frequency_cm-1": 702, "symmetry": "Eu (⊥ c)", "relative_intensity": 6, "raman_active": false, "kinetic_energy": "O 96%", "motion": "stretches Te–O"}]}, "ground_state": {"method": "r²SCAN", "program": "dft", "energy_above_hull_meV_per_atom": 30, "magnetic_order": "antiferromagnetic"}, "notes_on_the_results": {"notes": ["The Born charges, as means over directions and each element's atoms, are 2.56 for Pd, 4.02 for Ge, 5.16 for Te and −1.96 for O. A line's dipole needn't follow from the mean Born charges, since their principal values run from 3.11 to 4.48 for Ge and from −2.53 to −1.10 for O.", "The remaining notes are on the crystal's structure and ground state.", "Without a U, the gap in r²SCAN of a compound with moments on an open d shell can be several times too narrow."]}, "run_times": {"this_property": ["r²SCAN finite-difference Γ-point phonons with their ground state (18 atoms, 75 k-points, spin-polarised): 2.2 min on 16 vCPUs (AMD EPYC).", "r²SCAN single point with Berry-phase polarisation, 10 runs (18 atoms, 108 k-points, spin-polarised): 11 to 58 s each on 16 vCPUs, summing to 3.8 min.", "HSE06 single point (18 atoms, 32 k-points, spin-polarised): 50 s on 16 vCPUs (Intel Xeon).", "HSE06 DFPT permittivity and Born charges with their ground state (18 atoms, 32 k-points, further k-points of its own for the field's response, spin-polarised): 3.5 min on 32 vCPUs (Intel Xeon).", "Together these used 3.7 vCPU-hours."]}}